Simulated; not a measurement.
{"series": "Si on the C site of 4H-SiC in a stack of SiO₂ on the polar faces of 4H-SiC (model 3), by its depth at interface 2, the C face, (000-1), of 4H-SiC under SiO₂", "what_changes": "its depth, and with it the local bonds and strain, and the potential of any built-in field, which in a glass is an accident of this small cell", "about": "These values are gathered from the members' own records, and the series may have further members that aren't given here. A pair of members is compared in the methods that have both. The methods disagree on it if two put it in opposite orders, each by more than any stated margin, and it's otherwise too close to tell if one is within that margin. Signs are counted likewise. A percentage is null where the mean size is within the margin. Agreement between methods doesn't show that they're right.", "quantities": [{"quantity": "the level +2/+1, in eV over the valence edge of 4H-SiC", "methods_and_checks": ["Plane-wave PAW DFT, with waves that fade out about a cutoff of 510 eV and end at 561, the one k-point (¼, ¼, ¼) and 0.01 eV of Gaussian smearing. The meta-GGA r²SCAN and the screened hybrid HSE06 each relaxed all the atoms, at a fixed lattice. Each cell is a periodic stack of 200 to 350 atoms or so, and a charge's images are corrected for in a model of layered dielectrics. Each charge has the lowest form that a search found near that site with the charge kept at the defect. Where a level lies outside the stack's gap, one of its charges is only metastable, and may lie several eV over a form that gives its carrier to the bands. A layer's band edges are calculated apart, in the same functional on a k-mesh, and lined up by the potential at its inner atoms. They are the bulk material's, and lack a thin layer's confinement, though a monolayer's are those of the lone sheet. A crystal's have r²SCAN's shift from spin–orbit coupling, which nothing else has, and a glass's lie in the tails of its bands. Against 10 measured levels of dangling bonds at Si and SiC under SiO₂, HSE06 was 0.58 eV off on average (28% of the gap). That failed our check, as it did no better between like cases than predicting no change. On Si its +1/0 levels were on average 0.31 eV too low (28%), and its 0/−1 levels 0.13 eV too high (12%). On SiC those of a C adatom over a second-layer C, which may not be the measured centre, were 2.01 eV too high (62%). On the hollow site, which was tried afterwards, its +1/0 level was 0.43 eV too low (13%), and its 0/−1 level 0.92 eV too high (28%). Against 46 measured levels of main-group defects in bulk crystals, placed in the middle of such stacks' channels, HSE06 gave a value for 43, and was 0.13 eV off on average (7% of the gap). That missed our marks, but beat predicting no change between like cases. Against 24 measured levels of transition metals placed likewise, HSE06 was 0.18 eV off on average (13% of the gap). That passed our check. Against 9 measured levels in insulators, which are less surely assigned, HSE06 gave a value for 7, and was 0.54 eV off on average (8% of the insulator's calculated gap), mostly too low. That missed our marks, but beat predicting no change between like cases. Against 36 measured valence offsets at insulators, HSE06 was 0.73 eV off on average (36% of their size), mostly too low. That missed our marks, but beat predicting no change between like cases. HSE06's isotropic hyperfine couplings were a median of 22% from 9 measured ones. That missed our marks, but beat predicting no change between like cases."], "members": [{"member": "0.5 Å into the 4H-SiC from interface 2, the C face, (000-1), of 4H-SiC under SiO₂ (at C6, which was bonded to four Si)", "note": "In HSE06 these atoms have left their sites in the clean stack, by up to 2.2 Å: in charge +1 and 0, O222. The energies and levels of such a charge include that rearrangement. A cell of twice the area moves HSE06's energy of charge +2 by +0.19 eV, +1 by -0.20 eV and 0 by -0.18 eV, so the values aren't converged to better than that. In a cell of twice the area, charge +2 relaxed to other bonds, which is part of its change there.", "HSE06": -0.66, "HISS": -0.19, "TASK": -1.49, "r²SCAN": -1.3}, {"member": "3.0 Å into the 4H-SiC from interface 2, the C face, (000-1), of 4H-SiC under SiO₂ (at C44, which was bonded to four Si)", "HSE06": -0.23, "HISS": -0.1, "TASK": -0.38}, {"member": "5.8 Å into the 4H-SiC from interface 2, the C face, (000-1), of 4H-SiC under SiO₂ (at C67, which was bonded to four Si)", "HSE06": -0.24, "HISS": -0.22, "TASK": -0.4, "r²SCAN": -0.3}], "agreement": {"margin": 0.05, "HISS against HSE06": {"on_each_member's_sign": {"agree": 3, "disagree": 0}, "on_each_pair's_order": {"agree": 1, "disagree": 0, "too_close_to_tell": 2}, "mean_difference": 0.207, "mean_absolute_difference_as_percent_of_the_mean_size": 54.9, "mean_absolute_difference_in_changes_between_members_as_percent_of_their_mean_size": 104.7}, "TASK against HSE06": {"on_each_member's_sign": {"agree": 3, "disagree": 0}, "on_each_pair's_order": {"agree": 2, "disagree": 0, "too_close_to_tell": 1}, "mean_difference": -0.38, "mean_absolute_difference_as_percent_of_the_mean_size": 100.9, "mean_absolute_difference_in_changes_between_members_as_percent_of_their_mean_size": 158.1}, "r²SCAN against HSE06": {"on_each_member's_sign": {"agree": 2, "disagree": 0}, "on_each_pair's_order": {"agree": 1, "disagree": 0}, "mean_difference": -0.35, "mean_absolute_difference_as_percent_of_the_mean_size": 77.8, "mean_absolute_difference_in_changes_between_members_as_percent_of_their_mean_size": 138.1}}}, {"quantity": "the level +1/0, in eV over the valence edge of 4H-SiC", "methods_and_checks": ["Plane-wave PAW DFT, with waves that fade out about a cutoff of 510 eV and end at 561, the one k-point (¼, ¼, ¼) and 0.01 eV of Gaussian smearing. The meta-GGA r²SCAN and the screened hybrid HSE06 each relaxed all the atoms, at a fixed lattice. Each cell is a periodic stack of 200 to 350 atoms or so, and a charge's images are corrected for in a model of layered dielectrics. Each charge has the lowest form that a search found near that site with the charge kept at the defect. Where a level lies outside the stack's gap, one of its charges is only metastable, and may lie several eV over a form that gives its carrier to the bands. A layer's band edges are calculated apart, in the same functional on a k-mesh, and lined up by the potential at its inner atoms. They are the bulk material's, and lack a thin layer's confinement, though a monolayer's are those of the lone sheet. A crystal's have r²SCAN's shift from spin–orbit coupling, which nothing else has, and a glass's lie in the tails of its bands. Against 10 measured levels of dangling bonds at Si and SiC under SiO₂, HSE06 was 0.58 eV off on average (28% of the gap). That failed our check, as it did no better between like cases than predicting no change. On Si its +1/0 levels were on average 0.31 eV too low (28%), and its 0/−1 levels 0.13 eV too high (12%). On SiC those of a C adatom over a second-layer C, which may not be the measured centre, were 2.01 eV too high (62%). On the hollow site, which was tried afterwards, its +1/0 level was 0.43 eV too low (13%), and its 0/−1 level 0.92 eV too high (28%). Against 46 measured levels of main-group defects in bulk crystals, placed in the middle of such stacks' channels, HSE06 gave a value for 43, and was 0.13 eV off on average (7% of the gap). That missed our marks, but beat predicting no change between like cases. Against 24 measured levels of transition metals placed likewise, HSE06 was 0.18 eV off on average (13% of the gap). That passed our check. Against 9 measured levels in insulators, which are less surely assigned, HSE06 gave a value for 7, and was 0.54 eV off on average (8% of the insulator's calculated gap), mostly too low. That missed our marks, but beat predicting no change between like cases. Against 36 measured valence offsets at insulators, HSE06 was 0.73 eV off on average (36% of their size), mostly too low. That missed our marks, but beat predicting no change between like cases. HSE06's isotropic hyperfine couplings were a median of 22% from 9 measured ones. That missed our marks, but beat predicting no change between like cases."], "members": [{"member": "0.5 Å into the 4H-SiC from interface 2, the C face, (000-1), of 4H-SiC under SiO₂ (at C6, which was bonded to four Si)", "note": "In HSE06 these atoms have left their sites in the clean stack, by up to 2.2 Å: in charge +1 and 0, O222. The energies and levels of such a charge include that rearrangement. A cell of twice the area moves HSE06's energy of charge +2 by +0.19 eV, +1 by -0.20 eV and 0 by -0.18 eV, so the values aren't converged to better than that. In a cell of twice the area, charge +2 relaxed to other bonds, which is part of its change there.", "HSE06": 0.61, "HISS": 0.8, "TASK": 0.4, "r²SCAN": 0.32}, {"member": "3.0 Å into the 4H-SiC from interface 2, the C face, (000-1), of 4H-SiC under SiO₂ (at C44, which was bonded to four Si)", "HSE06": 0.39, "HISS": 0.57, "TASK": 0.18, "r²SCAN": 0.15}, {"member": "5.8 Å into the 4H-SiC from interface 2, the C face, (000-1), of 4H-SiC under SiO₂ (at C67, which was bonded to four Si)", "HSE06": 0.33, "HISS": 0.47, "TASK": 0.12, "r²SCAN": 0.11}], "agreement": {"margin": 0.05, "HISS against HSE06": {"on_each_member's_sign": {"agree": 3, "disagree": 0}, "on_each_pair's_order": {"agree": 3, "disagree": 0}, "mean_difference": 0.17, "mean_absolute_difference_as_percent_of_the_mean_size": 38.3, "mean_absolute_difference_in_changes_between_members_as_percent_of_their_mean_size": 17.9}, "TASK against HSE06": {"on_each_member's_sign": {"agree": 3, "disagree": 0}, "on_each_pair's_order": {"agree": 3, "disagree": 0}, "mean_difference": -0.21, "mean_absolute_difference_as_percent_of_the_mean_size": 47.4, "mean_absolute_difference_in_changes_between_members_as_percent_of_their_mean_size": 0.0}, "r²SCAN against HSE06": {"on_each_member's_sign": {"agree": 3, "disagree": 0}, "on_each_pair's_order": {"agree": 2, "disagree": 0, "too_close_to_tell": 1}, "mean_difference": -0.25, "mean_absolute_difference_as_percent_of_the_mean_size": 56.4, "mean_absolute_difference_in_changes_between_members_as_percent_of_their_mean_size": 25.0}}}, {"quantity": "the formation energy of charge +2, in eV, with atoms exchanged with their elements and the Fermi level at the valence edge of 4H-SiC", "methods_and_checks": ["Plane-wave PAW DFT, with waves that fade out about a cutoff of 510 eV and end at 561, the one k-point (¼, ¼, ¼) and 0.01 eV of Gaussian smearing. The meta-GGA r²SCAN and the screened hybrid HSE06 each relaxed all the atoms, at a fixed lattice. Each cell is a periodic stack of 200 to 350 atoms or so, and a charge's images are corrected for in a model of layered dielectrics. Each charge has the lowest form that a search found near that site with the charge kept at the defect. Where a level lies outside the stack's gap, one of its charges is only metastable, and may lie several eV over a form that gives its carrier to the bands. A layer's band edges are calculated apart, in the same functional on a k-mesh, and lined up by the potential at its inner atoms. They are the bulk material's, and lack a thin layer's confinement, though a monolayer's are those of the lone sheet. A crystal's have r²SCAN's shift from spin–orbit coupling, which nothing else has, and a glass's lie in the tails of its bands. Against 10 measured levels of dangling bonds at Si and SiC under SiO₂, HSE06 was 0.58 eV off on average (28% of the gap). That failed our check, as it did no better between like cases than predicting no change. On Si its +1/0 levels were on average 0.31 eV too low (28%), and its 0/−1 levels 0.13 eV too high (12%). On SiC those of a C adatom over a second-layer C, which may not be the measured centre, were 2.01 eV too high (62%). On the hollow site, which was tried afterwards, its +1/0 level was 0.43 eV too low (13%), and its 0/−1 level 0.92 eV too high (28%). Against 46 measured levels of main-group defects in bulk crystals, placed in the middle of such stacks' channels, HSE06 gave a value for 43, and was 0.13 eV off on average (7% of the gap). That missed our marks, but beat predicting no change between like cases. Against 24 measured levels of transition metals placed likewise, HSE06 was 0.18 eV off on average (13% of the gap). That passed our check. Against 9 measured levels in insulators, which are less surely assigned, HSE06 gave a value for 7, and was 0.54 eV off on average (8% of the insulator's calculated gap), mostly too low. That missed our marks, but beat predicting no change between like cases. Against 36 measured valence offsets at insulators, HSE06 was 0.73 eV off on average (36% of their size), mostly too low. That missed our marks, but beat predicting no change between like cases. HSE06's isotropic hyperfine couplings were a median of 22% from 9 measured ones. That missed our marks, but beat predicting no change between like cases."], "members": [{"member": "0.5 Å into the 4H-SiC from interface 2, the C face, (000-1), of 4H-SiC under SiO₂ (at C6, which was bonded to four Si)", "note": "In HSE06 these atoms have left their sites in the clean stack, by up to 2.2 Å: in charge +1 and 0, O222. The energies and levels of such a charge include that rearrangement. A cell of twice the area moves HSE06's energy of charge +2 by +0.19 eV, +1 by -0.20 eV and 0 by -0.18 eV, so the values aren't converged to better than that. In a cell of twice the area, charge +2 relaxed to other bonds, which is part of its change there.", "HSE06": 3.24, "HISS": 2.79, "r²SCAN": 4.2}, {"member": "3.0 Å into the 4H-SiC from interface 2, the C face, (000-1), of 4H-SiC under SiO₂ (at C44, which was bonded to four Si)", "HSE06": 3.9, "HISS": 3.85}, {"member": "5.8 Å into the 4H-SiC from interface 2, the C face, (000-1), of 4H-SiC under SiO₂ (at C67, which was bonded to four Si)", "HSE06": 4.35, "HISS": 4.34, "r²SCAN": 4.75}], "agreement": {"margin": 0.05, "all methods": {"on_each_member's_sign": {"agree": 3, "disagree": 0}, "on_each_pair's_order": {"agree": 3, "disagree": 0}}, "HISS against HSE06": {"on_each_member's_sign": {"agree": 3, "disagree": 0}, "on_each_pair's_order": {"agree": 3, "disagree": 0}, "mean_difference": -0.17, "mean_absolute_difference_as_percent_of_the_mean_size": 4.4, "mean_absolute_difference_in_changes_between_members_as_percent_of_their_mean_size": 39.6}, "r²SCAN against HSE06": {"on_each_member's_sign": {"agree": 2, "disagree": 0}, "on_each_pair's_order": {"agree": 1, "disagree": 0}, "mean_difference": 0.68, "mean_absolute_difference_as_percent_of_the_mean_size": 17.9, "mean_absolute_difference_in_changes_between_members_as_percent_of_their_mean_size": 50.5}}}, {"quantity": "the formation energy of charge +1, in eV, with atoms exchanged with their elements and the Fermi level at the valence edge of 4H-SiC", "methods_and_checks": ["Plane-wave PAW DFT, with waves that fade out about a cutoff of 510 eV and end at 561, the one k-point (¼, ¼, ¼) and 0.01 eV of Gaussian smearing. The meta-GGA r²SCAN and the screened hybrid HSE06 each relaxed all the atoms, at a fixed lattice. Each cell is a periodic stack of 200 to 350 atoms or so, and a charge's images are corrected for in a model of layered dielectrics. Each charge has the lowest form that a search found near that site with the charge kept at the defect. Where a level lies outside the stack's gap, one of its charges is only metastable, and may lie several eV over a form that gives its carrier to the bands. A layer's band edges are calculated apart, in the same functional on a k-mesh, and lined up by the potential at its inner atoms. They are the bulk material's, and lack a thin layer's confinement, though a monolayer's are those of the lone sheet. A crystal's have r²SCAN's shift from spin–orbit coupling, which nothing else has, and a glass's lie in the tails of its bands. Against 10 measured levels of dangling bonds at Si and SiC under SiO₂, HSE06 was 0.58 eV off on average (28% of the gap). That failed our check, as it did no better between like cases than predicting no change. On Si its +1/0 levels were on average 0.31 eV too low (28%), and its 0/−1 levels 0.13 eV too high (12%). On SiC those of a C adatom over a second-layer C, which may not be the measured centre, were 2.01 eV too high (62%). On the hollow site, which was tried afterwards, its +1/0 level was 0.43 eV too low (13%), and its 0/−1 level 0.92 eV too high (28%). Against 46 measured levels of main-group defects in bulk crystals, placed in the middle of such stacks' channels, HSE06 gave a value for 43, and was 0.13 eV off on average (7% of the gap). That missed our marks, but beat predicting no change between like cases. Against 24 measured levels of transition metals placed likewise, HSE06 was 0.18 eV off on average (13% of the gap). That passed our check. Against 9 measured levels in insulators, which are less surely assigned, HSE06 gave a value for 7, and was 0.54 eV off on average (8% of the insulator's calculated gap), mostly too low. That missed our marks, but beat predicting no change between like cases. Against 36 measured valence offsets at insulators, HSE06 was 0.73 eV off on average (36% of their size), mostly too low. That missed our marks, but beat predicting no change between like cases. HSE06's isotropic hyperfine couplings were a median of 22% from 9 measured ones. That missed our marks, but beat predicting no change between like cases."], "members": [{"member": "0.5 Å into the 4H-SiC from interface 2, the C face, (000-1), of 4H-SiC under SiO₂ (at C6, which was bonded to four Si)", "note": "In HSE06 these atoms have left their sites in the clean stack, by up to 2.2 Å: in charge +1 and 0, O222. The energies and levels of such a charge include that rearrangement. A cell of twice the area moves HSE06's energy of charge +2 by +0.19 eV, +1 by -0.20 eV and 0 by -0.18 eV, so the values aren't converged to better than that. In a cell of twice the area, charge +2 relaxed to other bonds, which is part of its change there.", "HSE06": 2.59, "HISS": 2.59, "r²SCAN": 2.9}, {"member": "3.0 Å into the 4H-SiC from interface 2, the C face, (000-1), of 4H-SiC under SiO₂ (at C44, which was bonded to four Si)", "HSE06": 3.68, "HISS": 3.76, "r²SCAN": 3.95}, {"member": "5.8 Å into the 4H-SiC from interface 2, the C face, (000-1), of 4H-SiC under SiO₂ (at C67, which was bonded to four Si)", "HSE06": 4.11, "HISS": 4.12, "r²SCAN": 4.45}], "agreement": {"margin": 0.05, "all methods": {"on_each_member's_sign": {"agree": 3, "disagree": 0}, "on_each_pair's_order": {"agree": 3, "disagree": 0}}, "HISS against HSE06": {"on_each_member's_sign": {"agree": 3, "disagree": 0}, "on_each_pair's_order": {"agree": 3, "disagree": 0}, "mean_difference": 0.03, "mean_absolute_difference_as_percent_of_the_mean_size": 0.9, "mean_absolute_difference_in_changes_between_members_as_percent_of_their_mean_size": 5.3}, "r²SCAN against HSE06": {"on_each_member's_sign": {"agree": 3, "disagree": 0}, "on_each_pair's_order": {"agree": 3, "disagree": 0}, "mean_difference": 0.307, "mean_absolute_difference_as_percent_of_the_mean_size": 8.9, "mean_absolute_difference_in_changes_between_members_as_percent_of_their_mean_size": 4.6}}}, {"quantity": "the formation energy of charge 0, in eV, with atoms exchanged with their elements", "methods_and_checks": ["Plane-wave PAW DFT, with waves that fade out about a cutoff of 510 eV and end at 561, the one k-point (¼, ¼, ¼) and 0.01 eV of Gaussian smearing. The meta-GGA r²SCAN and the screened hybrid HSE06 each relaxed all the atoms, at a fixed lattice. Each cell is a periodic stack of 200 to 350 atoms or so, and a charge's images are corrected for in a model of layered dielectrics. Each charge has the lowest form that a search found near that site with the charge kept at the defect. Where a level lies outside the stack's gap, one of its charges is only metastable, and may lie several eV over a form that gives its carrier to the bands. A layer's band edges are calculated apart, in the same functional on a k-mesh, and lined up by the potential at its inner atoms. They are the bulk material's, and lack a thin layer's confinement, though a monolayer's are those of the lone sheet. A crystal's have r²SCAN's shift from spin–orbit coupling, which nothing else has, and a glass's lie in the tails of its bands. Against 10 measured levels of dangling bonds at Si and SiC under SiO₂, HSE06 was 0.58 eV off on average (28% of the gap). That failed our check, as it did no better between like cases than predicting no change. On Si its +1/0 levels were on average 0.31 eV too low (28%), and its 0/−1 levels 0.13 eV too high (12%). On SiC those of a C adatom over a second-layer C, which may not be the measured centre, were 2.01 eV too high (62%). On the hollow site, which was tried afterwards, its +1/0 level was 0.43 eV too low (13%), and its 0/−1 level 0.92 eV too high (28%). Against 46 measured levels of main-group defects in bulk crystals, placed in the middle of such stacks' channels, HSE06 gave a value for 43, and was 0.13 eV off on average (7% of the gap). That missed our marks, but beat predicting no change between like cases. Against 24 measured levels of transition metals placed likewise, HSE06 was 0.18 eV off on average (13% of the gap). That passed our check. Against 9 measured levels in insulators, which are less surely assigned, HSE06 gave a value for 7, and was 0.54 eV off on average (8% of the insulator's calculated gap), mostly too low. That missed our marks, but beat predicting no change between like cases. Against 36 measured valence offsets at insulators, HSE06 was 0.73 eV off on average (36% of their size), mostly too low. That missed our marks, but beat predicting no change between like cases. HSE06's isotropic hyperfine couplings were a median of 22% from 9 measured ones. That missed our marks, but beat predicting no change between like cases."], "members": [{"member": "0.5 Å into the 4H-SiC from interface 2, the C face, (000-1), of 4H-SiC under SiO₂ (at C6, which was bonded to four Si)", "note": "In HSE06 these atoms have left their sites in the clean stack, by up to 2.2 Å: in charge +1 and 0, O222. The energies and levels of such a charge include that rearrangement. A cell of twice the area moves HSE06's energy of charge +2 by +0.19 eV, +1 by -0.20 eV and 0 by -0.18 eV, so the values aren't converged to better than that. In a cell of twice the area, charge +2 relaxed to other bonds, which is part of its change there.", "HSE06": 3.2, "HISS": 3.39, "r²SCAN": 3.22}, {"member": "3.0 Å into the 4H-SiC from interface 2, the C face, (000-1), of 4H-SiC under SiO₂ (at C44, which was bonded to four Si)", "HSE06": 4.07, "HISS": 4.33, "r²SCAN": 4.1}, {"member": "5.8 Å into the 4H-SiC from interface 2, the C face, (000-1), of 4H-SiC under SiO₂ (at C67, which was bonded to four Si)", "HSE06": 4.44, "HISS": 4.6, "r²SCAN": 4.55}], "agreement": {"margin": 0.05, "all methods": {"on_each_member's_sign": {"agree": 3, "disagree": 0}, "on_each_pair's_order": {"agree": 3, "disagree": 0}}, "HISS against HSE06": {"on_each_member's_sign": {"agree": 3, "disagree": 0}, "on_each_pair's_order": {"agree": 3, "disagree": 0}, "mean_difference": 0.203, "mean_absolute_difference_as_percent_of_the_mean_size": 5.2, "mean_absolute_difference_in_changes_between_members_as_percent_of_their_mean_size": 8.1}, "r²SCAN against HSE06": {"on_each_member's_sign": {"agree": 3, "disagree": 0}, "on_each_pair's_order": {"agree": 3, "disagree": 0}, "mean_difference": 0.0533, "mean_absolute_difference_as_percent_of_the_mean_size": 1.4, "mean_absolute_difference_in_changes_between_members_as_percent_of_their_mean_size": 7.3}}}]}